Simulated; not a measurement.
{"formula": "Ca8SnN2", "space_group": "Immm", "property": "electric field gradients and quadrupole couplings", "method": {"name": "r²SCAN+rVV10", "program": "dft", "known_error": "In our tests on 74 crystals, 83 quadrupole couplings of various elements lay typically 10% from the measured ones, and within 25% four times in five, though small ones can be far off."}, "notes": ["The gradients are for atoms at rest. Vzz is the tensor's principal value of largest size. A coupling is the size of eQVzz/h, for the isotope's tabulated quadrupole moment Q (Stone, IAEA, INDC(NDS)-0833, 2021). A site's number counts its element's sites in the structure's order.", "Spin–orbit coupling is left out, which can move the gradients at and beside Sn. In our tests it moved some heavy elements' by next to nothing, and Bi's in Bi₂Se₃ by over half."], "caution": "Some of these results are doubtful; see the notes after them.", "values": {"sites": {"Ca1": {"Vzz_1e21_V_per_m2": -8.47, "asymmetry": 0.04, "isotope": "43Ca", "quadrupole_coupling_size_MHz": 8.36, "highest_NQR_line_MHz": 1.79}, "Ca2": {"Vzz_1e21_V_per_m2": 2.83, "asymmetry": 0.6, "isotope": "43Ca", "quadrupole_coupling_size_MHz": 2.8, "highest_NQR_line_MHz": 0.577}, "Ca3": {"Vzz_1e21_V_per_m2": -4.12, "asymmetry": 0.08, "isotope": "43Ca", "quadrupole_coupling_size_MHz": 4.06, "highest_NQR_line_MHz": 0.87}, "Sn": {"Vzz_1e21_V_per_m2": 18.0, "asymmetry": 0.16}, "N": {"Vzz_1e21_V_per_m2": -0.51, "asymmetry": 0.57, "Vzz_axis": "along b", "isotope": "14N", "quadrupole_coupling_size_MHz": 0.251, "highest_NQR_line_MHz": 0.224}}}, "structure": {"cell": {"a": 4.892, "b": 10.576, "c": 11.869}, "sites": [["Ca", "4g", 0, 0.317, 0], ["Ca", "4i", 0, 0, 0.3611], ["Ca", "8l", 0, 0.3345, 0.3626], ["Sn", "2a", 0, 0, 0], ["N", "4h", 0, 0.1699, 0.5]], "relaxed_in": "r²SCAN+rVV10", "starting_structure": "a calculated one from the Alexandria database"}, "ground_state": {"method": "r²SCAN+rVV10", "program": "dft", "energy_above_hull_meV_per_atom": 52, "magnetic_order": "none"}, "notes_on_the_results": {"notes": ["By Löwdin's projections, N's p orbital along the axis of Vzz holds 1.46 electrons, and the two across it 1.45 each on average. These counts move charge from anions to cations, so they compare only between sites with like neighbours, and to about 0.03 electron. In our tests an imbalance of under 0.2 electron followed the gradient poorly.", "At Ca1, Ca2, Ca3 and Sn, a coarser mesh of k-points may change the gradient by up to a quarter, or by 0.04 × 10²¹ V/m² where it is small."]}, "run_times": {"this_property": ["r²SCAN+rVV10 single point with electric field gradients, 2 runs (11 atoms): 12 s (320 k-points) and 16 s (640 k-points) on 16 vCPUs (AMD EPYC).", "r²SCAN+rVV10 single point (11 atoms, 320 k-points): 15 s on 16 vCPUs (AMD EPYC).", "Together these used 11 vCPU-minutes."]}}